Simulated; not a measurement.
{"formula": "Ag2HgI4", "space_group": "I-4", "property": "relaxed structure and formation energy", "method": {"name": "r²SCAN+rVV10", "program": "dft", "known_error": "On compounds with a large volume per atom in our tests, it missed measured formation enthalpies by 0.06 eV per atom and volumes by 1.7% on average. Its competing phases and elements may have used any of our builds. Put on one zero, their energies agreed within 0.13 meV per atom in nine of ten, but about one magnetic run in fifty ended in another state."}, "notes": ["A learned potential took the relaxation's first steps, and DFT finished it. No distortion of lower symmetry was looked for, except any that an order of spins or orbitals brings, so the crystal may be unstable against one.", "The values with spin–orbit coupling rest on a further run, with no atom moved. All the others leave it out.", "The hull is built from a list of measured and predicted phases of these elements, in the same method. Most of those were relaxed by a learned potential and then loosely by DFT, which in a few left the potential's cell as it was.", "In our tests the cohesive energies of 22 transition metals missed by 0.4 eV per atom on average, and a compound carries its elements' errors in proportion.", "A label such as Ag1 counts that element's sites, in the structure's order.", "The formation energy is relative to fcc Ag, solid Hg and solid I₂.", "r²SCAN+rVV10 puts Cu's and Ag's filled d levels too high, so such a compound's gap is typically 1 to 2 eV too narrow, and can close.", "With spin–orbit coupling a gap in r²SCAN+rVV10 is usually too narrow, so it needn't be nearer the real one than the gap without."], "values": {"formation_energy_eV_per_atom": -0.29, "energy_above_hull_meV_per_atom": 5, "cohesive_energy_eV_per_atom": 2.13, "band_gap_eV": 1.54, "gap_is_direct": true, "least_direct_gap_eV": 1.54, "density_g_per_cm3": 6.03, "volume_Å3_per_atom": 36.33, "magnetic_order": "none", "formation_energy_with_spin_orbit_eV_per_atom": -0.282, "band_gap_with_spin_orbit_eV": 1.3, "least_direct_gap_with_spin_orbit_eV": 1.3, "dimensions_of_bonding": 3, "is_polar": false, "nearest_neighbours_Å": {"Ag–I": 2.82, "Hg–I": 2.82}, "neighbours": {"Ag1": "4 I at 2.82 Å [AgI₄ tetrahedron]", "Ag2": "4 I at 2.83 Å [AgI₄ tetrahedron, angles 105 to 118°]", "Hg": "4 I at 2.82 Å [HgI₄ tetrahedron]", "I": "2 Ag at 2.82 and 2.83 Å and 1 Hg at 2.82 Å"}, "lowest_mixture_of_other_formulas": [{"formula": "AgI", "space_group": "P6_3mc", "share_of_atoms": 0.571, "formation_energy_eV_per_atom": -0.269, "structure_is_from": "the Materials Project"}, {"formula": "HgI2", "space_group": "Cmc2_1", "share_of_atoms": 0.429, "formation_energy_eV_per_atom": -0.332, "structure_is_from": "the Materials Project"}], "energy_above_that_mixture_meV_per_atom": 5}, "measured": ["Measured at an unlisted temperature: a = 6.317 Å and c = 12.633 Å (Hahn et al., Zeitschrift für anorganische und allgemeine Chemie, 1955; COD 1509816). The relaxed volume is 0.9% larger. In the measured cell, the relaxed fractional coordinates put every atom within 0.12 Å of its measured place.", "The measured Debye temperature is 82 K, from the speeds of sound (Benguigui and Weil, Physical Review B, 1977).", "Measured on Ag2HgI4 (I-4): band gap 2.45 eV (nanostructure, diffuse reflectance).", "Measured: density 6.02 g/cm³.", "Measured: volume 36.01 Å³/atom (diffraction)."], "structure": {"cell": {"a": 6.344, "c": 12.636}, "sites": [["Ag", "2a", 0, 0, 0], ["Ag", "2c", 0, 0.5, 0.25], ["Hg", "2b", 0, 0, 0.5], ["I", "8g", 0.23, 0.2703, 0.635]], "relaxed_in": "r²SCAN+rVV10", "before_relaxation": {"source": "a measured one from the Crystallography Open Database", "space_group": "I-4", "cell": {"a": 6.317, "c": 12.633}, "sites": [["Ag", "2a", 0, 0, 0], ["Ag", "2c", 0, 0.5, 0.25], ["Hg", "2b", 0, 0, 0.5], ["I", "8g", 0.24, 0.26, 0.63]]}}, "notes_on_the_results": {"notes": ["Through its 4 I, each Ag shares corners with 4 Ag (Ag–I–Ag 105°) and 4 Hg. Through its 4 I, Hg shares corners with 8 Ag.", "Another structure of this formula, one from the Materials Project in space group P-42m, lies 4 meV per atom above the crystal, which counts as a tie, and has nearly the same volume.", "The relaxed crystal is itself among the listed phases, one from the Materials Project, and the Materials Project or the COD lists a sample in its space group.", "No moments survive from a start with parallel spins.", "The band gap is direct, at Γ."]}, "run_times": {"relaxation_and_ground_state": ["r²SCAN+rVV10 single point, 2 runs (7 atoms): 8 s (3×3×3 k-mesh) and 15 s (32 k-points, spin-polarised) on 4 vCPUs (AMD EPYC).", "r²SCAN+rVV10 relaxation (7 atoms, 32 k-points, 7 steps): 23 s on 4 vCPUs (AMD EPYC).", "r²SCAN+rVV10 relaxation (7 atoms, 144 k-points, 4 steps): 12 s on 16 vCPUs (AMD EPYC).", "r²SCAN+rVV10 single point with band energies, 2 runs (7 atoms, 36 k-points): 9 s (bands at 3 k-points) and 20 s (bands at 49 k-points) on 4 vCPUs (AMD EPYC).", "r²SCAN+rVV10+SOC single point with band energies, 2 runs (7 atoms, 3×3×3 k-mesh): 9 s (with a search for the band edges over many further k-points) and 16 s (bands at 9 k-points) on 16 vCPUs (AMD EPYC).", "Together these used 15 vCPU-minutes."]}}